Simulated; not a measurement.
{"formula": "C16H18S2", "space_group": "P-1", "property": "spin–orbit splittings at the band edges", "method": {"name": "r²SCAN with spin–orbit coupling", "program": "dft", "known_error": "In our tests on 11 semiconductors with no atom heavier than tellurium, r²SCAN's split-off energies were typically 5% under the measured ones (in Carrier and Wei, arXiv:cond-mat/0403409), while its gaps are usually too narrow, and its spin splittings have had only one test against measurement (Sakano et al., arXiv:1205.3005)."}, "notes": ["The bands, and so the gap, were made self-consistent with spin–orbit coupling, with no atom moved.", "The crystal has an inversion, which with time reversal keeps every level twofold, so no band's spins are split.", "Coordinates of k are in the reciprocal axes of the conventional cell.", "The remaining notes are on the crystal's structure and ground state.", "In a crystal of molecules, the gap in r²SCAN+rVV10 was typically 35 to 45% narrower than by G₀W₀ in our tests."], "values": {"r²SCAN_gap_without_the_coupling_eV": 3.4, "r²SCAN_gap_with_the_coupling_eV": 3.4, "valence_top_at": "near k = (0, 0.08, −0.25)", "conduction_bottom_at": "zone-boundary point k = (0, 0, 0.5)", "valence_spin_splitting_meV": 0, "valence_spin_splitting_coefficient_α_eV_Å": 0, "conduction_spin_splitting_meV": 0, "conduction_spin_splitting_coefficient_α_eV_Å": 0}, "structure": {"cell": {"a": 5.48, "b": 7.585, "c": 16.123, "alpha": 95.15, "beta": 95.01, "gamma": 90.41}, "sites": [["C", "2i", 0.0219, 0.1834, 0.0788], ["C", "2i", 0.0549, 0.1258, 0.2482], ["C", "2i", 0.1317, 0.4994, 0.5196], ["C", "2i", 0.1446, 0.7844, 0.7873], ["C", "2i", 0.1452, 0.4337, 0.6064], ["C", "2i", 0.1601, 0.7554, 0.8713], ["C", "2i", 0.2205, 0.0947, 0.1141], ["C", "2i", 0.2388, 0.0653, 0.1984], ["C", "2i", 0.2561, 0.294, 0.7782], ["C", "2i", 0.261, 0.2524, 0.8606], ["C", "2i", 0.3495, 0.5985, 0.1074], ["C", "2i", 0.3628, 0.0439, 0.389], ["C", "2i", 0.3521, 0.5559, 0.1894], ["C", "2i", 0.371, 0.019, 0.4818], ["C", "2i", 0.4498, 0.3905, 0.7529], ["C", "2i", 0.4568, 0.3063, 0.9182], ["H", "2i", 0.009, 0.2049, 0.013], ["H", "2i", 0.0352, 0.5164, 0.6475], ["H", "2i", 0.0787, 0.2967, 0.6033], ["H", "2i", 0.1022, 0.2495, 0.7345], ["H", "2i", 0.1097, 0.1762, 0.8789], ["H", "2i", 0.2105, 0.6333, 0.524], ["H", "2i", 0.2419, 0.4159, 0.4788], ["H", "2i", 0.1961, 0.5539, 0.0631], ["H", "2i", 0.2027, 0.4786, 0.2082], ["H", "2i", 0.2871, 0.7361, 0.7488], ["H", "2i", 0.2476, 0.9097, 0.4912], ["H", "2i", 0.3139, 0.6821, 0.8968], ["H", "2i", 0.3635, 0.0454, 0.0762], ["H", "2i", 0.3035, 0.1372, 0.5161], ["H", "2i", 0.3942, -0.0062, 0.2239], ["H", "2i", 0.4223, 0.9233, 0.3547], ["H", "2i", 0.4578, 0.2749, 0.9825], ["H", "2i", 0.479, 0.1553, 0.3773], ["S", "2i", 0.0486, 0.0908, 0.3543], ["S", "2i", 0.4625, 0.4489, 0.6499]], "relaxed_in": "r²SCAN+rVV10", "starting_structure": "a measured one from the Crystallography Open Database"}, "ground_state": {"method": "r²SCAN+rVV10", "program": "dft", "energy_above_hull_meV_per_atom": 117, "magnetic_order": "none"}, "notes_on_the_results": {"notes": ["Without the coupling, neither edge is a threefold level that lies clear of the other bands, so no split-off energy is given.", "The remaining notes are on the crystal's structure and ground state.", "Its volume ends 8% smaller than in the measured structure from which it began. The calculation leaves out thermal and zero-point expansion."]}, "run_times": {"this_property": ["r²SCAN single point, 2 runs (72 atoms): 10 s (60 k-points) and 13 s (18 k-points) on 16 vCPUs.", "r²SCAN single point with band energies, 2 runs (72 atoms, 18 k-points): 7 s (bands at 15 k-points) and 21 s (bands at 60 k-points) on 16 vCPUs (AMD EPYC).", "r²SCAN+SOC single point with band energies (72 atoms, 18 k-points, with a search for the band edges over many further k-points): 24 s on 16 vCPUs (AMD EPYC).", "Together these used 20 vCPU-minutes."]}}